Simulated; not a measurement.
{"formula": "VRu", "space_group": "Pm-3m", "property": "relaxed structure and formation energy", "method": {"name": "r²SCAN", "program": "dft", "known_error": "On magnetic metals in our tests, it missed measured formation enthalpies by 0.08 eV per atom and volumes by 2% on average."}, "notes": ["A learned potential took the relaxation's first steps, and DFT finished it. No distortion of lower symmetry was looked for, except any that an order of spins or orbitals brings, so the crystal may be unstable against one.", "The hull is built from a list of measured and predicted phases of these elements, in the same method. Most of those were relaxed by a learned potential and then loosely by DFT, which in a few left the potential's cell as it was.", "In our tests the cohesive energies of 22 transition metals missed by 0.4 eV per atom on average, and a compound carries its elements' errors in proportion.", "The states at the Fermi level are averaged over about 0.1 eV.", "The formation energy is relative to bcc V and hcp Ru.", "A real form can lie above another if it is made at high pressure or temperature. DFT can also misrank two forms, as r²SCAN puts rutile above anatase, and hcp Co above bcc.", "r²SCAN can give a metal moments that are too large, or that the real one lacks, and can choose the wrong order."], "values": {"formation_energy_eV_per_atom": -0.312, "energy_above_hull_meV_per_atom": 16, "cohesive_energy_eV_per_atom": 5.8, "band_gap_eV": 0.0, "states_at_fermi_level_per_eV_per_atom": 0.97, "unenhanced_sommerfeld_coefficient_mJ_per_K2_per_mol_of_atoms": 2.29, "density_g_per_cm3": 9.38, "volume_Å3_per_atom": 13.46, "magnetic_order": "ferromagnetic", "kind_of_order_is_decided_in_this_method": true, "net_moment_μB_per_formula_unit": 0.8, "dimensions_of_bonding": 3, "is_polar": false, "nearest_neighbours_Å": {"V–Ru": 2.6}, "neighbours": {"V": "8 Ru at 2.60 Å and 6 V at 3.00 Å", "Ru": "8 V at 2.60 Å and 6 Ru at 3.00 Å"}, "lowest_mixture_of_other_formulas": [{"formula": "V5Ru3", "space_group": "Cmmm", "share_of_atoms": 0.5, "formation_energy_eV_per_atom": -0.367, "structure_is_from": "Alexandria"}, {"formula": "V3Ru5", "space_group": "Pbam", "share_of_atoms": 0.5, "formation_energy_eV_per_atom": -0.29, "structure_is_by_analogy": true}], "energy_above_that_mixture_meV_per_atom": 16}, "measured": ["Measured at an unlisted temperature, in space group P4/mmm: a = 2.944 Å and c = 3.126 Å (Waterstrat and Manuszewski, Journal of the Less-Common Metals 48, 151, 1976; COD 1528182). The relaxed volume is 0.6% smaller. The relaxed crystal is more symmetric than the measured one: its cell's shape differs by strains of up to 4.0%.", "Measured: band gap 0 eV (CsCl type, a metal, no gap).", "Measured: volume 13.50 Å³/atom (diffraction).", "Measured: volume 13.37 Å³/atom (diffraction)."], "structure": {"cell": {"a": 2.997}, "sites": [["V", "1a", 0, 0, 0], ["Ru", "1b", 0.5, 0.5, 0.5]], "relaxed_in": "r²SCAN", "before_relaxation": {"source": "a calculated one from the Materials Project", "space_group": "Pm-3m", "cell": {"a": 3.003}, "sites": [["V", "1a", 0, 0, 0], ["Ru", "1b", 0.5, 0.5, 0.5]]}}, "notes_on_the_results": {"notes": ["Another structure of this formula, one from OQMD in space group Pmma, lies 6 meV per atom below the crystal. That structure has a formation energy of −0.318 eV per atom and 13.4 Å³ per atom, and is listed with 12 atoms in its primitive cell. On its own mesh of k-points, that structure's gap is zero in r²SCAN (a full calculation may find another magnetic order).", "The relaxed crystal is itself among the listed phases, one from the Materials Project, and the Materials Project or the COD lists a sample in its space group."]}, "run_times": {"relaxation_and_ground_state": ["r²SCAN single point, 10 runs: from 2 s (2 atoms, 500 k-points, spin-polarised) to 54 s (8 atoms, 864 k-points, spin-polarised, light settings) on 4 vCPUs, summing to 2.7 min.", "r²SCAN relaxation, 3 runs (spin-polarised): from 27 s (2 atoms, 3,456 k-points, 4 steps) to 85 s (4 atoms, 648 k-points, 7 steps) on 4 vCPUs, summing to 2.4 min.", "r²SCAN relaxation (4 atoms, 3,872 k-points, spin-polarised, 4 steps): 46 s on 16 vCPUs (AMD EPYC).", "r²SCAN single point with band energies (2 atoms, 8,788 k-points, bands at 288 k-points, spin-polarised): 23 s on 4 vCPUs (Intel Xeon).", "Together these used 34 vCPU-minutes."]}}